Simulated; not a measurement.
{"formula": "KCdZnBr5", "space_group": "C2/c", "property": "effective masses", "method": {"name": "r²SCAN+rVV10 without spin–orbit coupling or phonons, as the bare bands' conductivity masses, averaged over each edge's carriers at 300 K", "program": "The DFT code and BoltzTraP2 26.3.1", "known_error": "We have no test on bands as narrow as its holes', whose masses depend strongly on the functional, and whose real carriers often hop as small polarons, while in our tests the electrons' masses of 12 semiconductors were 8% off HSE06's."}, "notes": ["A carrier's mass is the harmonic mean over directions.", "The distance to the next band is the least at one k-point, among the states within 0.1 eV of the edge.", "Coordinates of k are in the reciprocal axes of the conventional cell.", "The remaining notes are on the crystal's structure and ground state.", "The gap of a halide in r²SCAN+rVV10 is typically 25 to 35% too narrow, by our tests."], "caution": "Some of these results are doubtful; see the notes after them.", "structure": {"cell": {"a": 9.116, "b": 12.126, "c": 9.65, "beta": 112.32}, "sites": [["K", "4e", 0, 0.3552, 0.25], ["Cd", "4a", 0, 0, 0], ["Zn", "4e", 0, 0.6849, 0.25], ["Br", "4e", 0, 0.0887, 0.25], ["Br", "8f", 0.1273, 0.207, 0.6196], ["Br", "8f", 0.1817, 0.4284, 0.9485]], "relaxed_in": "r²SCAN+rVV10", "starting_structure": "a calculated one from the Alexandria database"}, "values": {"electron_mass_mₑ": 0.39, "electron_masses_by_direction_mₑ": {"at 15° from c": 0.36, "along b": 0.38, "at 15° from the normal to the bc plane": 0.43}, "electron_density_of_states_mass_mₑ": 0.38, "effective_density_of_conduction_states_at_300_K_per_cm3": 5.8e+18, "conduction_bottom_at": "Γ", "distance_to_the_next_conduction_band_eV": 1.5, "hole_mass_mₑ": 3.2, "hole_masses_by_direction_mₑ": {"along c": 1.6, "along b": 5.7, "normal to the bc plane": 8.8}, "hole_density_of_states_mass_mₑ": 6.0, "effective_density_of_valence_states_at_300_K_per_cm3": 3.7e+20, "valence_top_at": "near k = (0, 0.34, 0)", "distance_to_the_next_valence_band_eV": 0.01}, "ground_state": {"method": "r²SCAN+rVV10", "program": "dft", "energy_above_hull_meV_per_atom": 26, "magnetic_order": "none"}, "notes_on_the_results": {"notes": ["HSE06 puts the valence top at zone-boundary point k = (0.5, 0.5, 0), so the holes' masses may differ from these."]}, "run_times": {"this_property": ["r²SCAN+rVV10 single point with band energies, 5 runs (16 atoms, 3×3×3 k-mesh): from 10 s (bands at 39 k-points) to 42 s (bands at 320 k-points) on 16 vCPUs (Intel Xeon), summing to 1.8 min.", "r²SCAN+rVV10 single point with band energies, 2 runs (16 atoms, 3×3×3 k-mesh): 9 s (bands at 1 k-point) and 16 s (bands at 5 k-points) on 4 vCPUs (Intel Xeon).", "BoltzTraP2, band interpolation and Boltzmann transport (16 atoms, 10 bands, 529 irreducible k-points): 28 s on 4 vCPUs (AMD EPYC).", "Together these used 33 vCPU-minutes."]}}